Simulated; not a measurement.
{"material": "amorphous Al₀.₈Zr₀.₂O₁.₆ on 3C-SiC", "family": "amorphous insulators on silicon, germanium and other cubic channels", "design": {"channel": "3C-SiC", "host": "Al", "guest": "Zr", "share": 0.2, "nitrogen": 0}, "what": "band alignment of amorphous Al₀.₈Zr₀.₂O₁.₆ and 3C-SiC(001), as the mean of 10 stacks", "method": "A stack is periodic, with two abrupt interfaces on 3C-SiC(001), and has no native oxide, interlayer or hydrogen. No fixed charge is added. Both of the channel's faces end in Si. The insulator has just enough extra anions to take the electrons of the faces' cut bonds. The insulator was melted and quenched between the faces by the learned potential PET-MAD, with every mass set to 25 u, under restraints that keep the channel whole, its back bonds free of anions, the anions apart and the film unpolarised. Then r²SCAN relaxed it for up to about eight steps at one k-point, with the channel's inner planes held, and lined up the two sides by the potentials at their atoms. The insulator's edges are medians over 6 cells of the glass alone, which PET-MAD quenched and r²SCAN relaxed. They are from PBE0 with 1/ε∞ of exact exchange, in one snapshot of PET-MAD's zero-point and 300 K vibrations. The channel's edges are HSE06's at r²SCAN's lattice, with the valence edge raised as spin–orbit coupling raises r²SCAN's. The code is our DFT code, but for the channel's lattice and spin–orbit shift and the glass's ε∞, which are VASP's. VASP is version 6.6.1, in our patched build r9 for the channel, and our patched build r10 for the permittivity. Stacks and cells of the glass are tested by their structures, with limits of our own, and those that fail are left out of the means. A stack fails if no chain of bonds leads through its insulator, if it holds a molecule of N₂, or if it partly crystallised. A cell of the glass fails for either of the last two reasons, and also counts as partly crystallised if neighbouring cations' bond-order vectors q₆ overlap by over 0.5 on average. One with a bond between two anions is also run in r²SCAN on 2×2×2 k-points, and fails unless it has a gap of at least 0.5 eV there. Any that fail several tests are counted under only one. The method's own check against measurements was made without these tests. In 3 of the 6 cells of the glass that count, the conduction edge passes over a different number of empty levels in the snapshot than at rest, so its shift with the vibrations is partly a change of level. PET-MAD gives forces in two ways, as the gradient of its energy and by a quicker direct prediction, which needn't agree with it. The glass alone was quenched with the gradient. The stacks, and the glasses in the method's own check against measurements, were quenched with the direct forces. On average, the middles of the stacks' films are 98% as dense as the glass. The optical permittivity is from r²SCAN in VASP.", "check_against_measurements": {"summary": "This method failed its check, against internal photoemission from one group on 12 channels and photoemission from seven groups on silicon. Between channels, a change in the insulator's conduction edge over the channel's valence edge was 0.68 eV off (root mean square), where 0.5 was allowed and predicting no change gives 0.70. A change of insulator was 0.69 eV off for electrons, against 0.64, and 0.87 for holes, against 0.92. Without silica, both were about twice as far off as predicting no change. Against internal photoemission, the conduction edges of insulators other than silica lay 0.5 eV too low on silicon, on average, and 0.5 eV too high on germanium. Barriers for holes were 0.7 eV too high on average, and Al₂O₃'s and HfO₂'s on silicon 0.9 to 2.3 eV too high. Nine of the alloy channels weren't compared, SiGe among them. The channel's gap, which the barrier for electrons subtracts, is unchecked, as are the density, the permittivity and the bonds.", "properties": {}}, "caveats": ["The potential feels no long-range field, and it sets where the ions near the interface end up, and so the interface's dipole. Melting eight pairs again in r²SCAN moved their mean barriers by up to 0.7 eV, and the standard errors leave that out.", "A stack has a gap if r²SCAN gives it over 0.3 eV at its one k-point. The others are averaged in, and the mean is unsound if they are the majority.", "By our own rule, a cell is partly crystallised if its cations' strongest Bragg peak is over half a perfect crystal's. Glassy ones have 0.15 to 0.4 of it, and some lie between.", "The hybrid's gaps of these glasses can miss those of real films by about 2 eV either way. Silica's is 9.9 eV against a measured 8.9 (Afanas'ev and Stesmans, 2000)."], "percent_of_stacks_with_a_gap": 100.0, "channel_gap_ev": 2.221, "values": {"electron_barrier_ev": 2.187, "hole_barrier_ev": 2.531, "insulator_gap_ev": 6.939, "density_g_cm3": 3.479, "optical_permittivity": 3.009}, "standard_errors_of_sampling": {"electron_barrier_ev": 0.164, "hole_barrier_ev": 0.171, "insulator_gap_ev": 0.103, "density_g_cm3": 0.034, "optical_permittivity": 0.024}, "standard_deviation_between_stacks_ev": 0.498, "with_the_glass_edges_from": {"r2scan": {"electron_barrier_ev": 1.485, "hole_barrier_ev": 0.956}, "hse06": {"electron_barrier_ev": 1.724, "hole_barrier_ev": 1.777}, "dielectric_dependent_pbe0_at_rest": {"electron_barrier_ev": 2.382, "hole_barrier_ev": 2.718}}, "tests_of_the_structures": {"stacks": {"calculated": 10, "passed": 10}, "cells_of_the_glass": {"calculated": 6, "passed": 6}}, "definitions": "The barrier for holes is the channel's valence edge less the insulator's, and that for electrons is the insulator's conduction edge less the channel's. By our own rule, the glass's valence edge passes over one filled level for every 20 anions, which in oxides usually puts it 0.2 to 0.7 eV under the highest, and with nitrogen can put it further. Its conduction edge passes over up to as many empty levels that are spread over fewer than ten atoms.", "run_times": ["r²SCAN and HSE06 on the channel's crystal in our DFT code (8 atoms): 9 s on 16 vCPUs (AMD EPYC).", "melt and quench of the insulator on the channel with PET-MAD, 10 runs (241 atoms): 637 to 1,521 s each on 16 vCPUs (AMD EPYC, Intel Xeon).", "r²SCAN relaxation of the stack in our DFT code, 10 runs (241 atoms): 61 to 133 s each on 16 vCPUs (AMD EPYC, Intel Xeon).", "melt, quench and vibrations of the glass with PET-MAD, on its energy's gradient, 6 runs (117 atoms): 4,792 to 5,523 s each on 4 vCPUs (AMD EPYC).", "r²SCAN relaxation of the glass in our DFT code, 6 runs (117 atoms): 91 to 323 s each on 16 vCPUs (AMD EPYC, Intel Xeon).", "levels of the glass in our DFT code, once with HSE06 and twice with dielectric-dependent PBE0, 6 runs (117 atoms): 148 to 467 s each on 16 vCPUs (AMD EPYC, Intel Xeon)."]}